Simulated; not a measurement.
{"formula": "Y4CSe3", "space_group": "I4/mmm", "property": "band gap", "method": {"name": "HSE06, without phonons or spin–orbit coupling", "program": "dft", "known_error": "In our tests HSE06 closed several narrow gaps, of up to 0.3 eV, and an optical one of 0.75 eV. A zero can also be false where the real crystal has a lower symmetry."}, "notes": ["The calculation keeps the crystal's symmetry, so it could miss a gap that needs orbitals or charges to order, or atoms to pair."], "caution": "The crystal's structure or ground state is in some doubt; see the notes after the results.", "structure": {"cell": {"a": 5.627, "c": 11.32}, "sites": [["Y", "4c", 0, 0.5, 0], ["Y", "4e", 0, 0, 0.2124], ["C", "2a", 0, 0, 0], ["Se", "2b", 0, 0, 0.5], ["Se", "4d", 0, 0.5, 0.25]], "relaxed_in": "r²SCAN", "starting_structure": "a calculated one, made by putting other elements into a structure from the Materials Project or the Crystallography Open Database and relaxing it with the learned potential PET-OMat"}, "values": {"band_gap_eV": 0.0}, "ground_state": {"method": "r²SCAN", "program": "dft", "energy_above_hull_meV_per_atom": 101, "band_gap_eV": 0.0, "magnetic_order": "none"}, "notes_on_the_results": {"notes": ["The remaining notes are on the crystal's structure and ground state.", "Another structure of this formula, one from Alexandria in space group Cmmm, lies 89 meV per atom below the crystal."]}, "run_times": {"this_property": ["HSE06 single point with band energies (8 atoms, 75 k-points, bands at 5 k-points): 68 s on 16 vCPUs (AMD EPYC)."]}}